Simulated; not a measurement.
{"formula": "CdRh2S4", "space_group": "Fd-3m", "property": "refractive index and optical absorption", "method": {"name": "r²SCAN by independent particles, moved to HSE06's gap, without excitons, local fields, phonons or spin–orbit coupling", "program": "dft", "known_error": "In our tests on 54 crystals with direct gaps over 1.2 eV, it missed the refractive index measured below the gap by 3% on average, while Abbe numbers were about a quarter too high, and absorption near the edge was often only half the measured."}, "notes": ["The onsets share the error of HSE06's gap. In our tests on 13 compounds of Ru, Rh or Os without moments, to which it gave under 2.3 eV, HSE06's gap was always wider than the measured one, by 0.35 eV on average.", "Coordinates of k are in the reciprocal axes of the conventional cell."], "caution": "Some of these results are doubtful; see the notes after them.", "values": {"refractive_index_at_long_wavelengths": 3.12, "electronic_permittivity": 9.75, "refractive_index_at_589_nm": 3.68, "abbe_number": null, "onset_of_direct_absorption_at_1_per_μm_eV": 2.29, "onset_above_band_gap_eV": 0.35, "onset_of_direct_absorption_at_10_per_μm_eV": 2.47, "direct_absorption_at_589_nm_per_μm": 0, "efficiency_of_an_ideal_solar_cell_0.5_μm_thick_by_direct_absorption_percent": 14.5}, "structure": {"origin_choice": 2, "cell": {"a": 10.201}, "sites": [["Cd", "8a", 0.125, 0.125, 0.125], ["Rh", "16d", 0.5, 0.5, 0.5], ["S", "32e", 0.2677, 0.2677, 0.2677]], "relaxed_in": "r²SCAN", "starting_structure": "a guess, made by putting other elements into a structure that a learned potential had relaxed, and scaling its cell"}, "ground_state": {"method": "r²SCAN", "program": "dft", "energy_above_hull_meV_per_atom": 0, "magnetic_order": "none"}, "notes_on_the_results": {"notes": ["Every transition is moved up by 0.95 eV, which makes the least direct gap 2.12 eV, as in HSE06. The band gap in HSE06 is 1.94 eV, and without phonons nothing is absorbed between the two.", "The transition across r²SCAN's least direct gap, at a point near k = (0.89, 0, 0), is forbidden or nearly so: its Kane energy 2|p|²/m is under 0.01 eV. The first transition at that point whose mean Kane energy is 1 eV or more lies 0.35 eV higher.", "Up to 9 eV, the mean ε₂, smoothed by 0.1 eV, has peaks of 14 at 3.9 eV and 9.9 at 6.0 eV.", "The index rises by 0.8555 from 656 to 486 nm, for an Abbe number of 3.1, which doesn't count, since the crystal absorbs at or near those wavelengths.", "Sunlight (AM1.5G) offers 15.9 mA/cm² above the band gap of 1.94 eV, of which a film 500 nm thick on a mirror, with no reflection at its front, absorbs 9.6 by direct transitions. With only the radiative loss of a perfect absorber with that gap, a film's efficiency would be 14.5%.", "The remaining notes are on the crystal's structure and ground state.", "At its size, the gap in r²SCAN is typically 20 to 40% too narrow, by our tests, and can be under half the real one."]}, "run_times": {"this_property": ["HSE06 single point with band energies (14 atoms, 4×4×4 k-mesh, bands at 2 k-points): 25 s on 16 vCPUs (AMD EPYC).", "r²SCAN single point with independent-particle optics (14 atoms, 4×4×4 k-mesh, 151 bands, k·p interpolation between the k-points): 44 s on 4 vCPUs (AMD EPYC).", "r²SCAN single point with independent-particle optics (14 atoms, 4×4×4 k-mesh, 1 k-point for the optics, 40 empty bands): 11 s on 4 vCPUs (AMD EPYC).", "Together these used 10 vCPU-minutes."]}}